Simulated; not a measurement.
{"formula": "CuIn2AsS2", "space_group": "I-4m2", "property": "Seebeck coefficient against doping and temperature", "of": {"carriers": "holes"}, "method": {"name": "Boltzmann equation at a constant relaxation time, on HSE06's bands with spin–orbit coupling", "program": "The DFT code and BoltzTraP2 26.3.1", "known_error": "In our tests on five undoped semimetals at 300 K, it had the wrong sign in two, and missed the measured coefficients by 8 to 79 μV/K, while it gave another, Fe₂VAl, a false gap of about 1 eV. In later tests with the DFT code on ScAs and WSi₂, whose bands overlap by over 1 eV, it had the right signs, and missed their small coefficients by up to 7 μV/K. In our tests on 16 doped crystals with gaps under 1 eV in r²SCAN, it missed 66 measured coefficients by 20 μV/K in the median, and nine in ten by under 70. Our tests had bands that were fitted to HSE06's levels at fewer k-points. Our checks add no k-points between the lines that a note describes, so a value can occasionally be off by several times what they show, above all where many bands cross near an edge, as in a supercell."}, "notes": ["Each mass is that of one parabolic band with as many holes and the same conductivity or Seebeck coefficient. Those are of the holes alone, and count the undoped crystal's own among them.", "The values without an axis are for grains of all orientations side by side.", "While one sign of carrier conducts, the coefficient depends on how the relaxation time changes with energy, and not on its length. The second set of values has scattering in proportion to the density of states, which in doped crystals missed measurements by more, nearly always falling short, and sometimes had the wrong sign.", "Doping only moves the Fermi level in the static crystal's bands, which is crude at 10²¹ per cm³. Phonon drag and polarons are left out, and whether the crystal can be so doped or so heated isn't calculated.", "The remaining notes are on the crystal's structure and ground state.", "r²SCAN puts Cu's and Ag's filled d levels too high, so such a compound's gap is typically 0.6 to 1.1 eV too narrow, and can close."], "caution": "Some of these results are doubtful; see the notes after them.", "values": {"net_doping_per_cm3": [1e+18, 1e+19, 1e+20, 1e+21], "seebeck_coefficient_microvolt_per_K": {"300 K": [544, 350, 183, 73], "600 K": [654, 476, 286, 122], "900 K": [-63, 495, 339, 157]}, "seebeck_coefficient_with_scattering_by_density_of_states_microvolt_per_K": {"300 K": [446, 254, 100, 27], "600 K": [-90, 365, 194, 72], "900 K": [-364, -298, 230, 106]}, "seebeck_coefficient_by_axis_microvolt_per_K": {"a": {"300 K": [553, 358, 186, 76], "600 K": [662, 481, 290, 126], "900 K": [-26, 506, 345, 164]}, "c": {"300 K": [526, 334, 175, 66], "600 K": [636, 463, 274, 111], "900 K": [-139, 466, 322, 139]}}, "conductivity_over_relaxation_time_1e18_per_ohm_m_s": {"300 K": [0.035, 0.35, 3.2, 27], "600 K": [0.03, 0.3, 2.9, 25], "900 K": [0.1, 0.27, 2.6, 23]}, "conductivity_over_relaxation_time_by_axis_1e18_per_ohm_m_s": {"a": {"300 K": [0.036, 0.35, 3.4, 30], "600 K": [0.032, 0.32, 3.1, 28], "900 K": [0.11, 0.3, 2.8, 26]}, "c": {"300 K": [0.034, 0.33, 2.9, 22], "600 K": [0.026, 0.25, 2.4, 20], "900 K": [0.1, 0.22, 2.1, 17]}}, "undoped_seebeck_coefficient_microvolt_per_K": {"600 K": -399, "900 K": -258}, "undoped_seebeck_coefficient_with_scattering_by_density_of_states_microvolt_per_K": {"600 K": -493, "900 K": -309}, "undoped_seebeck_coefficient_by_axis_microvolt_per_K": {"a": {"600 K": -382, "900 K": -242}, "c": {"600 K": -430, "900 K": -288}}, "undoped_conductivity_over_relaxation_time_1e18_per_ohm_m_s": {"600 K": 0.011, "900 K": 0.16}, "undoped_conductivity_over_relaxation_time_by_axis_1e18_per_ohm_m_s": {"a": {"600 K": 0.011, "900 K": 0.15}, "c": {"600 K": 0.012, "900 K": 0.17}}, "undoped_carriers_of_each_sign_per_cm3": {"600 K": 3.9e+16, "900 K": 6.5e+17}, "fermi_level_below_the_valence_band_top_eV": {"300 K": [-0.09, -0.03, 0.04, 0.18], "600 K": [-0.26, -0.14, -0.01, 0.16], "900 K": [-0.43, -0.27, -0.09, 0.13]}, "conductivity_mass_in_electron_masses": {"300 K": [0.8, 0.81, 0.88, 1.0], "600 K": [0.95, 0.95, 0.98, 1.1], "900 K": [1.1, 1.1, 1.1, 1.2]}, "seebeck_mass_in_electron_masses": {"300 K": [1.5, 1.5, 1.8, 2.5], "600 K": [2.0, 2.0, 2.1, 2.3], "900 K": [2.1, 2.1, 2.2, 2.2]}, "highest_power_factor_over_relaxation_time_1e10_W_per_m_K2_s": {"300 K": 15, "600 K": 39, "900 K": 57}, "doping_at_that_power_factor_per_cm3": {"300 K": 7e+20, "600 K": 7e+20, "900 K": 9e+20}, "seebeck_coefficient_at_that_power_factor_microvolt_per_K": {"300 K": 90, "600 K": 145, "900 K": 163}, "with_a_coefficient_of_at_least_100_microvolt_per_K": {"highest_power_factor_over_relaxation_time_1e10_W_per_m_K2_s": {"300 K": 15}, "doping_at_that_power_factor_per_cm3": {"300 K": 5e+20}, "seebeck_coefficient_at_that_power_factor_microvolt_per_K": {"300 K": 101}}, "gap_of_these_bands_eV": 0.63}, "structure": {"cell": {"a": 4.098, "c": 16.815}, "sites": [["Cu", "2a", 0, 0, 0], ["In", "4e", 0, 0, 0.345], ["As", "2c", 0, 0.5, 0.25], ["S", "4f", 0, 0.5, 0.5676]], "relaxed_in": "r²SCAN", "starting_structure": "a calculated one, made by putting other elements into a structure from the Materials Project or the Crystallography Open Database and relaxing it with the learned potential PET-OMat"}, "ground_state": {"method": "r²SCAN", "program": "dft", "energy_above_hull_meV_per_atom": 34, "magnetic_order": "none"}, "notes_on_the_results": {"notes": ["HSE06's levels were calculated at every k-point. A rough fit to them, from r²SCAN's bands, served only to choose the first of those k-points.", "The bands have a gap of 0.63 eV, against next to no gap or overlap in r²SCAN with spin–orbit coupling.", "Within 0.3 eV of their top, the valence bands have maxima at Γ (one valley), at Γ (one valley, 0.05 eV lower) and at Γ (one valley, 0.10 eV lower).", "The sums count the calculated bands' states within 1.2 eV of the band edges, with BoltzTraP2's limit on the Fermi function's argument (fd._FD_XMAX) set to 60. For the second set, our script finds the mean squared velocity at each energy in bins of 0.005 meV, on up to eight randomly shifted k-meshes.", "BoltzTraP2 interpolated the bands from 393 k-points that symmetry leaves distinct, and misses further points near the edges by about 1 meV. The crystal's lattice planes lie up to 8.4 Å apart, so each k-point near a band edge was put on a line of 12 across the zone, at right angles to those planes. As a check, the sums were repeated with lines of half as many, and with a Fourier series that is smoother from one line to the next, each time with other random shifts. That changes the given tables of Seebeck coefficients and conductivities by 5% or less, with a coefficient's size taken as at least 86 μV/K and at most 500.", "If the real crystal has a gap, even HSE06 may leave it too narrow or closed, since the structure was relaxed without one, which can move the bonds that set it.", "The undoped crystal's own electrons and holes change the coefficient by 10 μV/K or more up to 10¹⁸ per cm³ at 600 K and up to 10¹⁹ at 900 K, and the second set's often at heavier doping and lower temperature too. Those values, of which some even have their sign reversed, hang on the gap, and on giving electrons and holes the same relaxation time.", "The undoped values hang on the gap, and the coefficient above all on the assumption that electrons and holes have the same relaxation time. At 600 K they hold only for a perfect crystal, since a real one's defects can outnumber so few carriers. At 300 K so few carriers cross the gap that they aren't given.", "The highest power factor is sought among the dopings of 10¹⁷ to 10²¹ per cm³ that give the coefficient the carriers' own sign, and leave the Fermi level within 0.5 eV of the gap. At 300 K its coefficient is under 100 μV/K in size, so the carriers' own conduction of heat would leave a poor thermoelectric."]}, "run_times": {"this_property": ["r²SCAN+SOC single point with band energies, 7 runs (6 atoms, 400 k-points): from 12 s (bands at 12 k-points) to 17 s (bands at 76 k-points) on 16 vCPUs (AMD EPYC), summing to 96 s.", "Gaussian-process model of a hybrid's correction to the bands, 5 runs: 1 to 2 s each on 4 vCPUs (Intel Xeon), summing to 7 s.", "HSE06+SOC single point with band energies, 4 runs (6 atoms, 75 k-points, light settings): from 78 s (bands at 12 k-points) to 91 s (bands at 18 k-points) on 16 vCPUs (AMD EPYC), summing to 5.5 min.", "HSE06+SOC single point with band energies, 5 runs (6 atoms, 75 k-points, light settings): from 6.2 min (bands at 2 k-points) to 14 min (bands at 89 k-points) on 16 vCPUs (Intel Xeon), summing to 49 min.", "BoltzTraP2, band interpolation and Boltzmann transport, 3 runs (6 atoms, 12 bands): from 27 s to 38 s (both of those: 393 irreducible k-points) on 4 vCPUs (AMD EPYC), summing to 1.7 min.", "BoltzTraP2, band interpolation and search for valleys (6 atoms, 12 bands, 152 irreducible k-points): 14 s on 4 vCPUs (AMD EPYC).", "Together these used 15 vCPU-hours."]}}